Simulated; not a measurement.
{"series": "Core levels after adsorption of compounds of Mo on bare monoclinic ZrO₂(-111)", "what_changes": "the ligands", "about": "These values are gathered from the members' own records, and the series may have further members that aren't given here. A pair of members is compared in the methods that have both. The methods disagree on it if two put it in opposite orders, each by more than any stated margin, and it's otherwise too close to tell if one is within that margin. Signs are counted likewise. A percentage is null where the mean size is within the margin. Agreement between methods doesn't show that they're right.", "quantities": [{"quantity": "Mo 3d5/2 binding energy from the clean face's vacuum level, in eV", "methods_and_checks": ["Plane-wave PAW DFT in VASP 6.6.1, as the difference of total energies with and without a core hole, corrected on a surface for the hole's periodic images. Each functional takes the same structure, which r²SCAN+rVV10 in our DFT code relaxed, mostly from a learned potential's proposal. Each element's binding energies are tied to one measured line, so the functionals' agreement on their size shows little, and it's their changes between members that test them. The runs have a frozen core, and on our test molecules r²SCAN's 2p shifts of Al, Si, P and S were on average 6 to 7% larger than all-electron PySCF's, by up to 0.6 eV, and some metals' were off by as large a share or more. A small shift whose initial- and final-state parts nearly cancel can be off by a larger one. A member with unlike atoms of an element gives the sort that its note names. Unless the quantity names an element, that atom can be of another element from one member to the next, as the one that binds comes first. Outside metals each face has its own zero, its vacuum level, so a change of binding energy between faces includes that of their potentials, and spectra wouldn't show it as it stands. Members can differ in their site and coverage, and their own records have the known errors."], "members": [{"member": "MoO2Cl2", "note": "3d5/2 of Mo in MoO2Cl2, bonded to 2 O and 2 Cl, and to 2 O of the surface; its own record has a doubt; its sort is unchecked against measurements. Its energy was slow to settle, probably as electrons drifted into a level that the hole pulls down, so every functional's value may include some or all of that transfer.", "r²SCAN": 237.38, "HSE06": 238.19, "PBEsol": 236.88}, {"member": "MoOCl4", "note": "3d5/2 of Mo in MoOCl4, bonded to O and 4 Cl, and to O of the surface; its own record has a doubt; its sort is unchecked against measurements. Its energy was slow to settle, probably as electrons drifted into a level that the hole pulls down, so every functional's value may include some or all of that transfer.", "r²SCAN": 237.74, "HSE06": 238.6, "PBEsol": 237.19}, {"member": "Mo(CO)6", "note": "", "r²SCAN": 233.12, "HSE06": 233.21, "PBEsol": 233.01}], "agreement": {"margin": 0.1, "all methods": {"on_each_member's_sign": {"agree": 3, "disagree": 0}, "on_each_pair's_order": {"agree": 3, "disagree": 0}}, "HSE06 against r²SCAN": {"on_each_member's_sign": {"agree": 3, "disagree": 0}, "on_each_pair's_order": {"agree": 3, "disagree": 0}, "mean_difference": 0.587, "mean_absolute_difference_as_percent_of_the_mean_size": 0.2, "mean_absolute_difference_in_changes_between_members_as_percent_of_their_mean_size": 16.7}, "PBEsol against r²SCAN": {"on_each_member's_sign": {"agree": 3, "disagree": 0}, "on_each_pair's_order": {"agree": 3, "disagree": 0}, "mean_difference": -0.387, "mean_absolute_difference_as_percent_of_the_mean_size": 0.2, "mean_absolute_difference_in_changes_between_members_as_percent_of_their_mean_size": 9.5}}}, {"quantity": "shift of the named atom's line from the free molecule's, in eV", "methods_and_checks": ["Plane-wave PAW DFT in VASP 6.6.1, as the difference of total energies with and without a core hole, corrected on a surface for the hole's periodic images. Each functional takes the same structure, which r²SCAN+rVV10 in our DFT code relaxed, mostly from a learned potential's proposal. Each element's binding energies are tied to one measured line, so the functionals' agreement on their size shows little, and it's their changes between members that test them. The runs have a frozen core, and on our test molecules r²SCAN's 2p shifts of Al, Si, P and S were on average 6 to 7% larger than all-electron PySCF's, by up to 0.6 eV, and some metals' were off by as large a share or more. A small shift whose initial- and final-state parts nearly cancel can be off by a larger one. A member with unlike atoms of an element gives the sort that its note names. Unless the quantity names an element, that atom can be of another element from one member to the next, as the one that binds comes first. Outside metals each face has its own zero, its vacuum level, so a change of binding energy between faces includes that of their potentials, and spectra wouldn't show it as it stands. Members can differ in their site and coverage, and their own records have the known errors."], "members": [{"member": "MoO2Cl2", "note": "3d5/2 of Mo in MoO2Cl2, bonded to 2 O and 2 Cl, and to 2 O of the surface; counted from free MoO2Cl2's Mo bonded to 2 O and 2 Cl; its own record has a doubt; its sort is unchecked against measurements. Its energy was slow to settle, probably as electrons drifted into a level that the hole pulls down, so every functional's value may include some or all of that transfer.", "r²SCAN": -2.23, "HSE06": -2.08, "PBEsol": -2.26}, {"member": "MoOCl4", "note": "3d5/2 of Mo in MoOCl4, bonded to O and 4 Cl, and to O of the surface; counted from free MoOCl4's Mo bonded to O and 4 Cl; its own record has a doubt; its sort is unchecked against measurements. Its energy was slow to settle, probably as electrons drifted into a level that the hole pulls down, so every functional's value may include some or all of that transfer.", "r²SCAN": -2.34, "HSE06": -2.18, "PBEsol": -2.34}, {"member": "Mo(CO)6", "note": "", "r²SCAN": -1.73, "HSE06": -1.64, "PBEsol": -1.78}], "agreement": {"margin": 0.1, "all methods": {"on_each_member's_sign": {"agree": 3, "disagree": 0}, "on_each_pair's_order": {"agree": 2, "disagree": 0, "too_close_to_tell": 1}}, "HSE06 against r²SCAN": {"on_each_member's_sign": {"agree": 3, "disagree": 0}, "on_each_pair's_order": {"agree": 2, "disagree": 0, "too_close_to_tell": 1}, "mean_difference": 0.133, "mean_absolute_difference_as_percent_of_the_mean_size": 6.3, "mean_absolute_difference_in_changes_between_members_as_percent_of_their_mean_size": 11.5}, "PBEsol against r²SCAN": {"on_each_member's_sign": {"agree": 3, "disagree": 0}, "on_each_pair's_order": {"agree": 2, "disagree": 0, "too_close_to_tell": 1}, "mean_difference": -0.0267, "mean_absolute_difference_as_percent_of_the_mean_size": 1.3, "mean_absolute_difference_in_changes_between_members_as_percent_of_their_mean_size": 8.2}}}, {"quantity": "Cl 2p3/2 binding energy from the clean face's vacuum level, in eV", "methods_and_checks": ["Plane-wave PAW DFT in VASP 6.6.1, as the difference of total energies with and without a core hole, corrected on a surface for the hole's periodic images. Each functional takes the same structure, which r²SCAN+rVV10 in our DFT code relaxed, mostly from a learned potential's proposal. Each element's binding energies are tied to one measured line, so the functionals' agreement on their size shows little, and it's their changes between members that test them. The runs have a frozen core, and on our test molecules r²SCAN's 2p shifts of Al, Si, P and S were on average 6 to 7% larger than all-electron PySCF's, by up to 0.6 eV, and some metals' were off by as large a share or more. A small shift whose initial- and final-state parts nearly cancel can be off by a larger one. A member with unlike atoms of an element gives the sort that its note names. Unless the quantity names an element, that atom can be of another element from one member to the next, as the one that binds comes first. Outside metals each face has its own zero, its vacuum level, so a change of binding energy between faces includes that of their potentials, and spectra wouldn't show it as it stands. Members can differ in their site and coverage, and their own records have the known errors."], "members": [{"member": "MoO2Cl2", "note": "2p3/2 of Cl in MoO2Cl2, bonded to Mo, and to Zr of the surface; its sort is unchecked against measurements", "r²SCAN": 203.59, "HSE06": 203.68, "PBEsol": 203.66}, {"member": "MoOCl4", "note": "2p3/2 of Cl in MoOCl4, bonded to Mo, and to Zr of the surface; the mean of 1 at 203.23 and 1 at 203.57 in r²SCAN; its own record has a doubt; its sort is unchecked against measurements", "r²SCAN": 203.4, "HSE06": 203.46, "PBEsol": 203.45}], "agreement": {"margin": 0.1, "all methods": {"on_each_member's_sign": {"agree": 2, "disagree": 0}, "on_each_pair's_order": {"agree": 1, "disagree": 0}}, "HSE06 against r²SCAN": {"on_each_member's_sign": {"agree": 2, "disagree": 0}, "on_each_pair's_order": {"agree": 1, "disagree": 0}, "mean_difference": 0.075, "mean_absolute_difference_as_percent_of_the_mean_size": 0.0, "mean_absolute_difference_in_changes_between_members_as_percent_of_their_mean_size": 15.8}, "PBEsol against r²SCAN": {"on_each_member's_sign": {"agree": 2, "disagree": 0}, "on_each_pair's_order": {"agree": 1, "disagree": 0}, "mean_difference": 0.06, "mean_absolute_difference_as_percent_of_the_mean_size": 0.0, "mean_absolute_difference_in_changes_between_members_as_percent_of_their_mean_size": 10.5}}}, {"quantity": "O 1s binding energy from the clean face's vacuum level, in eV", "methods_and_checks": ["Plane-wave PAW DFT in VASP 6.6.1, as the difference of total energies with and without a core hole, corrected on a surface for the hole's periodic images. Each functional takes the same structure, which r²SCAN+rVV10 in our DFT code relaxed, mostly from a learned potential's proposal. Each element's binding energies are tied to one measured line, so the functionals' agreement on their size shows little, and it's their changes between members that test them. The runs have a frozen core, and on our test molecules r²SCAN's 2p shifts of Al, Si, P and S were on average 6 to 7% larger than all-electron PySCF's, by up to 0.6 eV, and some metals' were off by as large a share or more. A small shift whose initial- and final-state parts nearly cancel can be off by a larger one. A member with unlike atoms of an element gives the sort that its note names. Unless the quantity names an element, that atom can be of another element from one member to the next, as the one that binds comes first. Outside metals each face has its own zero, its vacuum level, so a change of binding energy between faces includes that of their potentials, and spectra wouldn't show it as it stands. Members can differ in their site and coverage, and their own records have the known errors."], "members": [{"member": "MoO2Cl2", "note": "1s of O in MoO2Cl2, bonded to Mo, and to Zr of the surface; its sort is unchecked against measurements", "r²SCAN": 535.77, "HSE06": 535.81, "PBEsol": 535.88}, {"member": "MoOCl4", "note": "1s of O in MoOCl4, bonded to Mo; its own record has a doubt; its sort is unchecked against measurements", "r²SCAN": 536.6, "HSE06": 536.79, "PBEsol": 536.6}, {"member": "Mo(CO)6", "note": "", "r²SCAN": 537.37, "HSE06": 537.37, "PBEsol": 537.41}], "agreement": {"margin": 0.1, "all methods": {"on_each_member's_sign": {"agree": 3, "disagree": 0}, "on_each_pair's_order": {"agree": 3, "disagree": 0}}, "HSE06 against r²SCAN": {"on_each_member's_sign": {"agree": 3, "disagree": 0}, "on_each_pair's_order": {"agree": 3, "disagree": 0}, "mean_difference": 0.0767, "mean_absolute_difference_as_percent_of_the_mean_size": 0.0, "mean_absolute_difference_in_changes_between_members_as_percent_of_their_mean_size": 11.9}, "PBEsol against r²SCAN": {"on_each_member's_sign": {"agree": 3, "disagree": 0}, "on_each_pair's_order": {"agree": 3, "disagree": 0}, "mean_difference": 0.05, "mean_absolute_difference_as_percent_of_the_mean_size": 0.0, "mean_absolute_difference_in_changes_between_members_as_percent_of_their_mean_size": 6.9}}}, {"quantity": "shift from the substrate's own line, of a surface atom that the species has changed, in eV", "methods_and_checks": ["Plane-wave PAW DFT in VASP 6.6.1, as the difference of total energies with and without a core hole, corrected on a surface for the hole's periodic images. Each functional takes the same structure, which r²SCAN+rVV10 in our DFT code relaxed, mostly from a learned potential's proposal. Each element's binding energies are tied to one measured line, so the functionals' agreement on their size shows little, and it's their changes between members that test them. The runs have a frozen core, and on our test molecules r²SCAN's 2p shifts of Al, Si, P and S were on average 6 to 7% larger than all-electron PySCF's, by up to 0.6 eV, and some metals' were off by as large a share or more. A small shift whose initial- and final-state parts nearly cancel can be off by a larger one. A member with unlike atoms of an element gives the sort that its note names. Unless the quantity names an element, that atom can be of another element from one member to the next, as the one that binds comes first. Outside metals each face has its own zero, its vacuum level, so a change of binding energy between faces includes that of their potentials, and spectra wouldn't show it as it stands. Members can differ in their site and coverage, and their own records have the known errors."], "members": [{"member": "MoO2Cl2", "note": "3d5/2 of surface Zr bonded to 6 O, and to O of the species; its sort is unchecked against measurements", "r²SCAN": -0.07, "HSE06": -0.06, "PBEsol": -0.08}, {"member": "MoOCl4", "note": "3d5/2 of surface Zr bonded to 6 O, and to Cl of the species; its own record has a doubt; its sort is unchecked against measurements", "HSE06": 0.03}, {"member": "Mo(CO)6", "note": "3d5/2 of surface Zr bonded to 6 O, and to O of the species; its own record has a doubt; its sort is unchecked against measurements. Its energy was slow to settle, probably as electrons drifted into a level that the hole pulls down, so every functional's value may include some or all of that transfer.", "HSE06": 0.05}]}]}